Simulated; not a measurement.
{"material": "amorphous Ti₀.₈Y₀.₂O₁.₆₃N₀.₁₈ on 4H-SiC", "family": "amorphous insulators on GaN and silicon carbide", "design": {"channel": "4H-SiC", "host": "Ti", "guest": "Y", "share": 0.2, "nitrogen": 0.1}, "what": "one cell of amorphous Ti₀.₈Y₀.₂O₁.₆₃N₀.₁₈", "formula": "Ti30Y7N7O60", "method": "Quenched from the melt with the learned potential PET-MAD, which also gave the vibrations, and relaxed with its cell in r²SCAN (our DFT code). The gap with vibrations is from one snapshot, so its difference from the gap at rest is noisy. A gap is at Γ. It passes over one filled level for every 20 anions, and up to as many empty ones that are spread over fewer than ten atoms. The optical permittivity is from r²SCAN in VASP.", "check_against_measurements": {"summary": "Barriers for holes were compared with 18 photoemission values from three groups, mostly of simple oxides on GaN. A change of insulator within one group's values was 0.63 eV off, against 1.03 eV for predicting no change, but among the metal oxides alone it was hardly better than predicting no change. Barriers for electrons failed the same check (1.6 eV off, no better than no change), and oxynitrides, the interface's own dipole and the other properties are unchecked.", "properties": {"barrier for holes": {"bar": "missed, with an error in a change of 0.63 eV, where 0.5 was allowed and predicting no change gives 1.03", "least_change_taken_as_resolved": "0.65 eV"}}, "failed": {"barrier for electrons": "an error in a change of 1.63 eV, against a bar of 0.50 and 1.60 for predicting no change"}}, "known_limit": "Against 12 measured cases on GaN and SiC, ten of this method's conduction edges were within about 0.8 eV, as often high as low. MgO's was about 3 eV too low, and that of an oxide of Al and Ti 1.5 eV too high. So a change in the barrier for electrons between insulators was no better than predicting none.", "caveats": ["By our own rule, a cell is partly crystallised if its cations' strongest Bragg peak is over half a perfect crystal's. Glassy ones have 0.15 to 0.4 of it, and some lie between.", "The hybrid's gaps of these glasses can miss those of real films by about 2 eV either way. Silica's is 9.9 eV against a measured 8.9 (Afanas'ev and Stesmans, 2000), and MgO's barriers on GaN are 2.3 eV for holes and 0.1 for electrons, against a measured 1.2 and 2.8 (Supardan and colleagues, 2019)."], "quench_ps": 13.8, "partly_crystallised": false, "gap_ev": {"r2scan": 2.714, "hse06": 3.724, "dielectric_dependent_pbe0": 3.948, "dielectric_dependent_pbe0_with_vibrations": 3.904}, "cations": {"Ti": {"anions_around": 5.467, "median_bond_angstrom": 1.943}, "Y": {"anions_around": 7.0, "median_bond_angstrom": 2.323}}, "largest_force_left_ev_angstrom": 0.044, "structure_from_learned_potential": {"lattice_angstrom": [[10.953, 0.0, 0.0], [0.0, 10.953, 0.0], [0.0, 0.0, 10.953]], "sites_fractional": [["O", 0.4793, 0.909, 0.7797], ["Ti", 0.6231, 0.5554, 0.4674], ["Ti", 0.9466, 0.5891, 0.9085], ["Ti", 0.9461, 0.5361, 0.2065], ["O", 0.6967, 0.8681, 0.2066], ["O", 0.6676, 0.3386, 0.7532], ["O", 0.939, 0.7398, 0.5943], ["Ti", 0.4836, 0.2059, 0.0249], ["Ti", 0.8185, 0.6781, 0.6988], ["Y", 0.4813, 0.7144, 0.7254], ["O", 0.9909, 0.1817, 0.3747], ["O", 0.1313, 0.8156, 0.4489], ["Ti", 0.7476, 0.1827, 0.1081], ["Ti", 0.8456, 0.0386, 0.7271], ["O", 0.3852, 0.3281, 0.6832], ["O", 0.1274, 0.2564, 0.0079], ["O", 0.0523, 0.6122, 0.7574], ["O", 0.1697, 0.0786, 0.2563], ["Ti", 0.456, 0.844, 0.3828], ["O", 0.4754, 0.1147, 0.6264], ["Ti", 0.3084, 0.1799, 0.6737], ["Ti", 0.9691, 0.3518, 0.0232], ["O", 0.1817, 0.8064, 0.1713], ["O", 0.5034, 0.1543, 0.8683], ["N", 0.5684, 0.9662, 0.4218], ["Y", 0.9967, 0.5639, 0.4917], ["O", 0.6144, 0.3, 0.0626], ["Y", 0.6903, 0.4368, 0.9327], ["O", 0.5514, 0.5606, 0.0432], ["Ti", 0.2539, 0.3429, 0.0871], ["N", 0.9935, 0.9382, 0.296], ["O", 0.9222, 0.1773, 0.7524], ["Ti", 0.4061, 0.5469, 0.965], ["N", 0.8192, 0.8608, 0.4264], ["O", 0.914, 0.8215, 0.075], ["O", 0.3736, 0.7157, 0.9077], ["O", 0.6443, 0.8404, 0.987], ["Ti", 0.1158, 0.4406, 0.7157], ["O", 0.6061, 0.7212, 0.4134], ["O", 0.0754, 0.6695, 0.9823], ["N", 0.866, 0.5094, 0.0476], ["Y", 0.0264, 0.2065, 0.5726], ["Ti", 0.5892, 0.1198, 0.4919], ["O", 0.7867, 0.5539, 0.5464], ["O", 0.234, 0.1619, 0.5291], ["O", 0.0152, 0.4268, 0.8792], ["Ti", 0.0154, 0.0864, 0.21], ["O", 0.2533, 0.5186, 0.8457], ["O", 0.2717, 0.056, 0.7981], ["Ti", 0.228, 0.5375, 0.2562], ["O", 0.5209, 0.5263, 0.8146], ["N", 0.1868, 0.5159, 0.5691], ["Ti", 0.1735, 0.9017, 0.3088], ["O", 0.9346, 0.9537, 0.8481], ["O", 0.8239, 0.2762, 0.9729], ["O", 0.3463, 0.2049, 0.1314], ["O", 0.2953, 0.5342, 0.1006], ["O", 0.3985, 0.9601, 0.0218], ["O", 0.3226, 0.6255, 0.3593], ["Ti", 0.554, 0.9147, 0.1029], ["O", 0.9197, 0.235, 0.1677], ["O", 0.6227, 0.5009, 0.3212], ["O", 0.845, 0.7326, 0.8553], ["O", 0.2583, 0.3722, 0.2712], ["O", 0.4123, 0.7866, 0.5307], ["Ti", 0.8544, 0.2716, 0.3494], ["Ti", 0.8081, 0.907, 0.9607], ["Ti", 0.7905, 0.3939, 0.6335], ["Y", 0.0869, 0.1054, 0.8748], ["N", 0.9723, 0.404, 0.6242], ["O", 0.1783, 0.8559, 0.8969], ["Ti", 0.5211, 0.4127, 0.6841], ["Y", 0.6298, 0.6599, 0.2042], ["O", 0.4666, 0.5593, 0.5785], ["Ti", 0.9757, 0.8778, 0.4924], ["O", 0.3301, 0.9547, 0.3513], ["Ti", 0.3057, 0.6294, 0.5326], ["O", 0.8115, 0.2606, 0.5167], ["O", 0.3874, 0.3626, 0.9783], ["O", 0.2749, 0.7144, 0.689], ["Ti", 0.8483, 0.8391, 0.2516], ["O", 0.7185, 0.0229, 0.8514], ["O", 0.8103, 0.5231, 0.7778], ["Ti", 0.3392, 0.9151, 0.8832], ["N", 0.6986, 0.0231, 0.6189], ["O", 0.623, 0.3983, 0.5483], ["O", 0.9718, 0.0059, 0.5976], ["O", 0.1586, 0.2618, 0.7313], ["O", 0.7274, 0.1931, 0.2792], ["O", 0.5855, 0.0832, 0.1061], ["Ti", 0.5741, 0.0456, 0.757], ["O", 0.0765, 0.4398, 0.1392], ["O", 0.5001, 0.2152, 0.4009], ["O", 0.6751, 0.7531, 0.6586], ["Ti", 0.0831, 0.8402, 0.0441], ["Ti", 0.6804, 0.8702, 0.5149], ["Ti", 0.1962, 0.672, 0.8324], ["O", 0.0695, 0.0126, 0.0542], ["O", 0.8389, 0.6694, 0.2521], ["O", 0.8219, 0.0347, 0.0741], ["O", 0.479, 0.8007, 0.2066], ["O", 0.0764, 0.602, 0.3046], ["O", 0.897, 0.4382, 0.3328], ["Y", 0.3212, 0.1802, 0.3395]]}, "structure_after_r2scan": {"lattice_angstrom": [[11.029, 0.126, 0.083], [0.126, 10.696, 0.093], [0.083, 0.093, 11.02]], "sites_fractional": [["O", 0.4826, 0.9071, 0.7759], ["Ti", 0.6254, 0.5411, 0.4693], ["Ti", 0.9409, 0.5935, 0.9094], ["Ti", 0.9497, 0.5324, 0.2009], ["O", 0.6936, 0.8617, 0.209], ["O", 0.6768, 0.3333, 0.7558], ["O", 0.9246, 0.7422, 0.5843], ["Ti", 0.4816, 0.2044, 0.0281], ["Ti", 0.8124, 0.6776, 0.6988], ["Y", 0.471, 0.7072, 0.7143], ["O", 0.0073, 0.1771, 0.3728], ["O", 0.1331, 0.8014, 0.4556], ["Ti", 0.7435, 0.1791, 0.1176], ["Ti", 0.8496, 0.0403, 0.727], ["O", 0.3812, 0.3379, 0.683], ["O", 0.1284, 0.2524, 0.006], ["O", 0.0455, 0.6231, 0.761], ["O", 0.1822, 0.064, 0.2468], ["Ti", 0.4653, 0.8324, 0.3849], ["O", 0.4842, 0.1278, 0.6272], ["Ti", 0.3095, 0.1857, 0.6738], ["Ti", 0.9693, 0.3464, 0.0202], ["O", 0.1933, 0.8018, 0.1635], ["O", 0.5081, 0.1559, 0.8719], ["N", 0.5642, 0.9654, 0.4301], ["Y", 0.9841, 0.5656, 0.4792], ["O", 0.6119, 0.2984, 0.066], ["Y", 0.6889, 0.4342, 0.9323], ["O", 0.5485, 0.5602, 0.0438], ["Ti", 0.2476, 0.3457, 0.0886], ["N", 0.0049, 0.9263, 0.2929], ["O", 0.9264, 0.1804, 0.7507], ["Ti", 0.4071, 0.5462, 0.9647], ["N", 0.8191, 0.8905, 0.418], ["O", 0.9107, 0.818, 0.0766], ["O", 0.3713, 0.7199, 0.9035], ["O", 0.6452, 0.8353, 0.9907], ["Ti", 0.1153, 0.4522, 0.7097], ["O", 0.6142, 0.7183, 0.4175], ["O", 0.0719, 0.6714, 0.9822], ["N", 0.8614, 0.5129, 0.0508], ["Y", 0.0352, 0.2084, 0.5718], ["Ti", 0.5899, 0.1285, 0.4858], ["O", 0.7828, 0.5482, 0.551], ["O", 0.2388, 0.1626, 0.5291], ["O", 0.0116, 0.4289, 0.8796], ["Ti", 0.0249, 0.0828, 0.2144], ["O", 0.2507, 0.5264, 0.8401], ["O", 0.2781, 0.0572, 0.795], ["Ti", 0.2369, 0.5486, 0.2602], ["O", 0.5179, 0.5176, 0.8177], ["N", 0.1761, 0.5424, 0.5668], ["Ti", 0.1842, 0.8897, 0.3025], ["O", 0.9373, 0.9533, 0.8474], ["O", 0.8236, 0.273, 0.9795], ["O", 0.3431, 0.2054, 0.1338], ["O", 0.2903, 0.5385, 0.0993], ["O", 0.4025, 0.96, 0.0193], ["O", 0.3178, 0.6473, 0.36], ["Ti", 0.5522, 0.911, 0.1046], ["O", 0.9171, 0.227, 0.1717], ["O", 0.6167, 0.493, 0.3206], ["O", 0.8381, 0.7372, 0.8551], ["O", 0.2555, 0.3763, 0.2743], ["O", 0.4091, 0.7756, 0.5322], ["Ti", 0.8628, 0.2633, 0.3499], ["Ti", 0.8044, 0.9027, 0.9563], ["Ti", 0.7958, 0.3854, 0.637], ["Y", 0.0921, 0.0988, 0.872], ["N", 0.9775, 0.4111, 0.6222], ["O", 0.1758, 0.8677, 0.9045], ["Ti", 0.5258, 0.4055, 0.6819], ["Y", 0.6385, 0.6508, 0.2024], ["O", 0.494, 0.5495, 0.5838], ["Ti", 0.9711, 0.883, 0.4856], ["O", 0.3321, 0.9428, 0.3569], ["Ti", 0.252, 0.6891, 0.5259], ["O", 0.8343, 0.2573, 0.5182], ["O", 0.383, 0.3643, 0.9795], ["O", 0.2601, 0.7436, 0.6935], ["Ti", 0.8461, 0.84, 0.2497], ["O", 0.7203, 0.0184, 0.8463], ["O", 0.8103, 0.5231, 0.7813], ["Ti", 0.3441, 0.9089, 0.8841], ["N", 0.702, 0.0238, 0.6179], ["O", 0.6354, 0.3731, 0.5461], ["O", 0.9739, 0.006, 0.5949], ["O", 0.1601, 0.2658, 0.7285], ["O", 0.7307, 0.1846, 0.2927], ["O", 0.5786, 0.0821, 0.1186], ["Ti", 0.5747, 0.0466, 0.755], ["O", 0.0737, 0.4309, 0.1346], ["O", 0.4943, 0.2169, 0.3932], ["O", 0.6699, 0.7533, 0.6616], ["Ti", 0.0801, 0.8406, 0.0489], ["Ti", 0.6847, 0.8736, 0.5172], ["Ti", 0.1865, 0.6801, 0.8349], ["O", 0.058, 0.0155, 0.055], ["O", 0.8444, 0.6684, 0.2667], ["O", 0.8081, 0.0294, 0.073], ["O", 0.4825, 0.7929, 0.2096], ["O", 0.0787, 0.6011, 0.2958], ["O", 0.8989, 0.4337, 0.3302], ["Y", 0.3177, 0.1779, 0.3391]]}, "run_times": ["r²SCAN and HSE06 on the channel's crystal in our DFT code (8 atoms): 8 s on 16 vCPUs (Intel Xeon).", "melt, quench and vibrations of the glass with PET-MAD, 6 runs (104 atoms): 1,960 to 2,512 s each on 4 vCPUs (AMD EPYC).", "r²SCAN relaxation of the glass in our DFT code, 6 runs (104 atoms): 264 to 847 s each on 16 vCPUs (Intel Xeon).", "levels of the glass in our DFT code, once with HSE06 and twice with dielectric-dependent PBE0, 6 runs (104 atoms): 392 to 1,032 s each on 16 vCPUs (Intel Xeon).", "melt and quench of the insulator on the channel with PET-MAD, 10 runs (278 atoms): 1,164 to 3,029 s each on 16 vCPUs (AMD EPYC).", "r²SCAN relaxation of the stack in our DFT code, 10 runs (374 atoms): 220 to 716 s each on 16 vCPUs (Intel Xeon)."]}